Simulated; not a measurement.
{"formula": "C14H18Fe", "space_group": "P-1", "property": "relaxed structure and formation energy", "method": {"name": "r²SCAN+rVV10", "program": "dft", "known_error": "On molecular and organic crystals with hydrogen in our tests, none with a Hubbard U, it put 14 formation energies 0.1 eV per atom below their measured enthalpies, and made volumes 5% too small, on average. Its competing phases and elements may have used any of our builds. Put on one zero, their energies agreed within 0.13 meV per atom in nine of ten, but about one magnetic run in fifty ended in another state."}, "notes": ["The hull is built from a list of measured and predicted phases of these elements, in the same method. Most of those were relaxed by a learned potential and then loosely by DFT, which in a few left the potential's cell as it was.", "In our tests the cohesive energies of 22 transition metals missed by 0.4 eV per atom on average, and a compound carries its elements' errors in proportion.", "The formation energy leaves out zero-point energy, which matters with so much hydrogen.", "The cohesive energy is relative to free atoms, and not to free molecules.", "An organic compound can lie far above the hull and still keep, since its bonds change only over high barriers.", "The groups are judged by their atoms' distances, and leave out bonds to metals.", "A label such as C1 counts that element's sites, in the structure's order.", "Our list of phases has no other structure of this formula, so none was compared.", "Without a U, the gap in r²SCAN+rVV10 of a compound with moments on an open d shell can be several times too narrow.", "r²SCAN+rVV10 can choose the wrong magnetic order, or give one to a crystal that really has none."], "caution": "Some of these results are doubtful; see the notes after them.", "values": {"formation_energy_eV_per_atom": -0.05, "energy_above_hull_meV_per_atom": 126, "cohesive_energy_eV_per_atom": 4.74, "band_gap_eV": 1.47, "gap_is_direct": true, "least_direct_gap_eV": 1.47, "density_g_per_cm3": 1.5, "volume_Å3_per_atom": 8.12, "magnetic_order": "ferromagnetic", "kind_of_order_is_decided_in_this_method": false, "net_moment_μB_per_formula_unit": 1.0, "covalent_groups_of_non_metals_per_formula_unit": {"C14H18": 1}, "dimensions_of_bonding": 0, "is_polar": false, "nearest_neighbours_Å": {"C–H": 1.09, "C–C": 1.44, "Fe–C": 2.02}, "neighbours": {"Fe": "10 C at 2.02 to 2.21 Å and 1 Fe at 2.31 Å", "C1, C2, C6, C11, C13 and C14": "3 H at 1.09 to 1.10 Å and 1 C at 1.49 Å", "C3, C4, C5, C9, C10 and C12": "3 C at 1.44 to 1.49 Å and 1 Fe at 2.02 to 2.06 Å", "C7 and C8": "3 C at 1.44 to 1.45 Å and 2 Fe at 2.20 to 2.21 Å", "H1, H2, H3, H4, H5, H6, H7, H8, H9, H10, H11, H12, H13, H14, H15, H16, H17 and H18": "1 C at 1.09 to 1.10 Å"}, "lowest_mixture_of_other_formulas": [{"formula": "CH4", "space_group": "I-43m", "share_of_atoms": 0.682, "formation_energy_eV_per_atom": -0.258, "structure_is_from": "the Materials Project"}, {"formula": "C", "share_of_atoms": 0.288}, {"formula": "Fe", "share_of_atoms": 0.03}], "energy_above_that_mixture_meV_per_atom": 126}, "structure": {"cell": {"a": 7.322, "b": 8.674, "c": 9.711, "alpha": 64.98, "beta": 76.72, "gamma": 75.72}, "sites": [["Fe", "2i", 0.0271, 0.0765, 0.369], ["C", "2i", 0.1804, 0.6882, 0.9218], ["C", "2i", 0.193, 0.5441, 0.6645], ["C", "2i", 0.1914, 0.792, 0.7533], ["C", "2i", 0.1962, 0.7258, 0.6382], ["C", "2i", 0.2068, 0.9729, 0.6784], ["C", "2i", 0.2109, 0.0898, 0.754], ["C", "2i", 0.2405, 0.8619, 0.49], ["C", "2i", 0.2473, 0.0132, 0.5147], ["C", "2i", 0.2605, 0.9075, 0.3261], ["C", "2i", 0.2719, 0.1541, 0.3664], ["C", "2i", 0.2747, 0.7872, 0.2494], ["C", "2i", 0.2941, 0.0838, 0.2516], ["C", "2i", 0.3, 0.33, 0.3387], ["C", "2i", 0.3526, 0.1749, 0.0838], ["H", "2i", 0.1061, 0.5801, 0.9561], ["H", "2i", 0.1037, 0.7656, 0.9881], ["H", "2i", 0.1362, 0.4708, 0.7829], ["H", "2i", 0.1044, 0.539, 0.5904], ["H", "2i", 0.147, 0.0403, 0.8744], ["H", "2i", 0.1315, 0.2187, 0.6985], ["H", "2i", 0.1843, 0.6894, 0.3159], ["H", "2i", 0.2203, 0.3699, 0.4313], ["H", "2i", 0.2303, 0.8565, 0.1358], ["H", "2i", 0.2518, 0.4265, 0.2315], ["H", "2i", 0.2878, 0.1357, 0.0156], ["H", "2i", 0.312, 0.3147, 0.0478], ["H", "2i", 0.3226, 0.6349, 0.9567], ["H", "2i", 0.336, 0.4756, 0.6399], ["H", "2i", 0.357, 0.1043, 0.7494], ["H", "2i", 0.4205, 0.7187, 0.2342], ["H", "2i", 0.4502, 0.3337, 0.3327], ["H", "2i", 0.5071, 0.147, 0.0532]], "relaxed_in": "r²SCAN+rVV10", "before_relaxation": {"source": "a measured one from the Crystallography Open Database", "space_group": "P-1", "cell": {"a": 7.487, "b": 8.828, "c": 9.829, "alpha": 64.57, "beta": 77.22, "gamma": 76.44}, "sites": [["Fe", "2i", 0.0255, 0.0763, 0.3696], ["C", "2i", 0.1825, 0.6907, 0.9186], ["C", "2i", 0.1931, 0.5495, 0.6662], ["C", "2i", 0.1928, 0.7945, 0.7524], ["C", "2i", 0.1955, 0.7299, 0.6387], ["C", "2i", 0.2079, 0.973, 0.6762], ["C", "2i", 0.2153, 0.0874, 0.751], ["C", "2i", 0.2349, 0.865, 0.4918], ["C", "2i", 0.243, 0.0128, 0.5156], ["C", "2i", 0.2556, 0.9112, 0.3286], ["C", "2i", 0.2693, 0.1529, 0.3673], ["C", "2i", 0.2715, 0.7915, 0.2533], ["C", "2i", 0.2882, 0.0845, 0.2545], ["C", "2i", 0.3004, 0.3262, 0.34], ["C", "2i", 0.3438, 0.1758, 0.0867], ["H", "2i", 0.1142, 0.5993, 0.9475], ["H", "2i", 0.1244, 0.758, 0.9758], ["H", "2i", 0.1296, 0.4931, 0.765], ["H", "2i", 0.1299, 0.5475, 0.5921], ["H", "2i", 0.1496, 0.0506, 0.8516], ["H", "2i", 0.1623, 0.2019, 0.6936], ["H", "2i", 0.1832, 0.7143, 0.3083], ["H", "2i", 0.2263, 0.3619, 0.4172], ["H", "2i", 0.244, 0.8559, 0.1509], ["H", "2i", 0.2657, 0.4057, 0.2435], ["H", "2i", 0.2952, 0.1305, 0.0314], ["H", "2i", 0.2956, 0.2949, 0.0553], ["H", "2i", 0.3064, 0.6427, 0.9421], ["H", "2i", 0.3177, 0.4906, 0.658], ["H", "2i", 0.3422, 0.0847, 0.7559], ["H", "2i", 0.3943, 0.7301, 0.2502], ["H", "2i", 0.4292, 0.3237, 0.3402], ["H", "2i", 0.4761, 0.1612, 0.0647]]}}, "measured": ["Measured at 150 K: a = 7.487 Å, b = 8.828 Å, c = 9.829 Å, α = 64.57°, β = 77.22° and γ = 76.44° (Binding et al., Inorganic chemistry, 2015; COD 4346858). The relaxed volume is 5.1% smaller. In the measured cell, the relaxed fractional coordinates put every atom but H within 0.07 Å of its measured place, and every H within 0.27 Å. A measured place of H is often rough, above all where it was found with X-rays, which hardly see H and put it too near the atom that it is bonded to."], "notes_on_the_results": {"notes": ["DFT reaches this structure both by itself and after a learned potential has taken the relaxation's first steps. No distortion of lower symmetry was looked for, except any that an order of spins or orbitals brings, so the crystal may be unstable against one.", "Its volume ends 5% smaller than in the measured structure from which it began. The calculation leaves out thermal and zero-point expansion.", "Through its 10 C, Fe shares a face with 1 Fe.", "The strongest bonds, judged by their lengths, form separate Fe₂C₂₈H₃₆ groups, and the shortest contact between those is H–H at 2.13 Å. Between atoms other than H it is C–C at 3.56 Å.", "The formation energy is relative to ferromagnetic bcc Fe, graphite and H₂ molecules.", "The magnetic order is undecided, since the lowest states are too close to rank with confidence.", "The band gap is direct, at the zone-boundary point k = (0.5, 0, 0.5). Both edges of the gap belong to the minority spin. The valence bands are as high at the zone-boundary point k = (0.5, 0.5, 0), to within 0.01 eV. Here k is in the reciprocal axes of the conventional cell."]}, "run_times": {"relaxation_and_ground_state": ["The learned potential PET-OMat, first guess at the structure, which DFT may not use (66 atoms): 36 s on 4 vCPUs (AMD EPYC).", "r²SCAN+rVV10 single point, 24 runs: from 5 s (66 atoms, 12 k-points, spin-polarised, light settings) to 14 s (132 atoms, 6 k-points, spin-polarised, light settings) on 16 vCPUs, summing to 3.6 min.", "r²SCAN+rVV10 relaxation, 6 runs (spin-polarised): from 11 s (66 atoms, 24 k-points, 2 steps) to 94 s (132 atoms, 18 k-points, 10 steps) on 16 vCPUs, summing to 4.1 min.", "r²SCAN+rVV10 single point with band energies, 2 runs (66 atoms, 72 k-points, spin-polarised): 22 s (bands at 16 k-points) and 37 s (bands at 95 k-points) on 16 vCPUs (AMD EPYC).", "Together these used 2.4 vCPU-hours."]}}